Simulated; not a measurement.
{"formula": "YWN3", "space_group": "Ama2", "property": "surface energy and band edges", "of": {"face": "(1 0 0)", "termination": "YWN3, with YWN3 at 1.87 Å beneath it as cut"}, "method": {"name": "r²SCAN on a slab, with HSE06 for the band edges that are marked so", "program": "dft", "known_error": "In our tests on ten faces, ionisation energies were on average 0.4 eV off in HSE06 and 0.8 in r²SCAN, and up to 1.1 and 1.7 too low (MgO), and seven faces' affinities 0.3 and 0.4 eV off on average, and up to 0.9 and 1.2; the surface energy is untested."}, "notes": ["The band edges are the crystal's own, and leave out the face's states in the gap.", "The cut breaks 10.1 Y–N (2.37 to 2.41 Å) and 5.1 W–N (1.99 Å) bonds per nm², for the two new faces together.", "The slab is bare and stoichiometric. A learned potential (PET-OMat) chose its cut and starting positions, from which r²SCAN relaxed it, with its middle held. A reconstruction may have been missed.", "The values leave out spin–orbit coupling.", "The remaining notes are on the crystal's structure and ground state.", "The gap in r²SCAN is typically 20 to 30% too narrow, by our tests."], "caution": "The crystal's structure or ground state is in some doubt; see the notes after the results.", "structure": {"cell": {"a": 3.746, "b": 14.556, "c": 5.427}, "sites": [["Y", "4b", 0.25, 0.1704, 0], ["W", "4b", 0.25, 0.4117, 0.0486], ["N", "4b", 0.25, 0.0553, 0.6384], ["N", "4b", 0.25, 0.3033, 0.2284], ["N", "4b", 0.25, 0.3827, 0.7273]], "relaxed_in": "r²SCAN", "starting_structure": "a calculated one from the Materials Project", "slab": {"atoms": 50, "thickness_A": 18.7, "surface_cell": {"a": 5.43, "b": 7.77, "gamma": 69.6}}}, "values": {"surface_energy_J_per_m2": 1.51, "ionisation_energy_eV": 4.77, "electron_affinity_eV": 3.0, "ionisation_energy_hse06_eV": 5.22, "electron_affinity_hse06_eV": 2.73, "gap_at_face_eV": 1.59, "filled_surface_states_above_valence_top_eV": 0.18, "tensile_surface_stress_averaged_over_directions_N_per_m": 1.7, "outer_atoms_move_out_from_slab_middle_A": {"Y": -0.14, "W": -0.16, "N": {"least": -0.28, "greatest": 0.09}}}, "ground_state": {"method": "r²SCAN", "program": "dft", "energy_above_hull_meV_per_atom": 35, "magnetic_order": "none"}, "notes_on_the_results": {"notes": ["The remaining notes are on the crystal's structure and ground state.", "The crystal lies 35 meV per atom above another structure of this formula, one from our own calculations in space group Pnma."]}, "run_times": {"this_property": ["The learned potential PET-OMat, first guess at the structure, which DFT may not use (10 atoms): 10 s on 4 vCPUs (AMD EPYC).", "The learned potential PET-OMat, screening and relaxations of candidate slabs, 3 runs (at most 128 atoms): from 56 s (1 face) to 9.7 min (13 faces) on 16 vCPUs, summing to 15 min.", "r²SCAN relaxation in a fixed cell (20 atoms, 15 k-points, cell with vacuum, 6 steps): 24 s on 4 vCPUs (AMD EPYC).", "r²SCAN relaxation in a fixed cell, 5 runs (cell with vacuum): from 15 s (30 atoms, 9 k-points, 6 steps) to 67 s (60 atoms, 9 k-points, 8 steps) on 16 vCPUs (AMD EPYC), summing to 2.5 min.", "r²SCAN single point, 8 runs: from 10 s (10 atoms, 96 k-points) to 40 s (30 atoms, 24 k-points, cell with vacuum) on 4 vCPUs (AMD EPYC), summing to 2.8 min.", "r²SCAN single point, 3 runs (16 k-points, cell with vacuum): from 18 s (50 atoms) to 30 s (60 atoms) on 16 vCPUs (AMD EPYC), summing to 66 s.", "r²SCAN single point with band energies, 3 runs (cell with vacuum): from 23 s (30 atoms, 24 k-points, bands at 33 k-points) to 69 s (50 atoms, 16 k-points, bands at 26 k-points) on 16 vCPUs (AMD EPYC), summing to 2.5 min.", "r²SCAN single point with band energies, 2 runs (10 atoms, bands at 1 k-point): 8 s (48 k-points) and 11 s (90 k-points) on 4 vCPUs (AMD EPYC).", "HSE06 single point with band energies (10 atoms, 90 k-points, bands at 2 k-points): 20 s on 16 vCPUs (AMD EPYC).", "HSE06 single point, 2 runs (cell with vacuum): 22 s (20 atoms, 12 k-points) and 53 s (30 atoms, 9 k-points) on 16 vCPUs (AMD EPYC).", "Together these used 6.2 vCPU-hours.", "These runs were for 3 cuts of its faces together."]}}